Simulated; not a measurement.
{"formula": "Ca6MnN5", "space_group": "P6_3/mcm", "property": "altermagnetism and spin splitting", "method": {"name": "r²SCAN", "program": "dft", "known_error": "Its classing of a given order agreed with a second analysis for all 137 antiferromagnets in our tests, so it is as sure as the calculated order and structure."}, "notes": ["The remaining notes are on the crystal's structure and ground state.", "r²SCAN can choose the wrong magnetic order, or give one to a crystal that really has none."], "caution": "The crystal's structure or ground state is in some doubt; see the notes after the results.", "values": {"is_altermagnet": false, "largest_spin_moment_within_a_sphere_μB": 1.63}, "structure": {"cell": {"a": 6.193, "c": 12.259}, "sites": [["Ca", "12k", 0.396, 0, 0.1189], ["Mn", "2a", 0, 0, 0.25], ["N", "4d", "1/3", "2/3", 0], ["N", "6g", 0.7142, 0, 0.25]], "relaxed_in": "r²SCAN", "starting_structure": "a calculated one from the Materials Project"}, "ground_state": {"method": "r²SCAN", "program": "dft", "energy_above_hull_meV_per_atom": 0, "magnetic_order": "antiferromagnetic"}, "notes_on_the_results": {"notes": ["In the calculated order, spins are opposed in all of the Mn–Mn pairs at 6.13 Å and in 2/3 at 6.19 Å. The real crystal's pattern can be another.", "It isn't an altermagnet, since a translation takes one spin's atoms to the other's, which makes the two spins' bands the same at every k-point. None of the orders that were searched is one.", "The remaining notes are on the crystal's structure and ground state.", "Without a U, the gap in r²SCAN of a compound with moments on an open d shell can be several times too narrow."]}}